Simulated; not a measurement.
{"formula": "Mg5FeO6", "space_group": "C2/m", "property": "magnetic ground state among collinear orders", "method": {"name": "r²SCAN+U (U = 2.5 eV on Fe)", "program": "dft", "known_error": "On oxides and halides with a U in our tests, it told rightly whether a magnet has a net moment or is an antiferromagnet in 158 of 184, missed measured ordered moments by 0.3 μB on average, and gave an order to 10 of 11 that really have none. Its competing phases and elements may have used one too. Put on one zero, their energies agreed within 0.13 meV per atom in nine of ten, but about one magnetic run in fifty ended in another state."}, "notes": ["The moments are spins alone, and a site's is that within a sphere whose radius is about 0.4 of its atom's shortest bond.", "A label such as O1 counts that element's sites, in the structure's order.", "In our tests on oxides, the gap in r²SCAN with a U missed measured ones by 0.5 eV on average, and was about as often too wide as too narrow."], "caution": "Some of these results are doubtful; see the notes after them.", "structure": {"cell": {"a": 5.19, "b": 8.976, "c": 5.189, "beta": 110.05}, "sites": [["Mg", "2a", 0, 0, 0], ["Mg", "4g", 0, 0.3347, 0], ["Mg", "4h", 0, 0.1653, 0.5], ["Fe", "2d", 0, 0.5, 0.5], ["O", "4i", 0.2426, 0, 0.7577], ["O", "8j", 0.2484, 0.1701, 0.2491]], "relaxed_in": "r²SCAN+U (U = 2.5 eV on Fe)", "starting_structure": "a calculated one from the Alexandria database"}, "values": {"magnetic_order": "antiferromagnetic", "kind_of_order_is_decided_in_this_method": true, "net_moment_μB_per_formula_unit": 0.0, "site_moments_μB": {"Fe": [3.46, -3.46], "O1": [0.04, -0.04], "O2": [0.04, -0.04]}, "list_of_orders": [{"order": "the ground state's order (spins opposed in 1/4 of the Fe–Fe pairs at 5.19 Å and all at 5.95 Å)", "energy_meV_per_magnetic_atom": -1.0}, {"order": "spins opposed in half of the Fe–Fe pairs at 5.19 Å and all at 5.95 Å", "energy_meV_per_magnetic_atom": -0.7}, {"order": "spins opposed in 3/4 of the Fe–Fe pairs at 5.19 Å and all at 5.95 Å", "energy_meV_per_magnetic_atom": -0.3}, {"order": "parallel spins", "energy_meV_per_magnetic_atom": 0}]}, "ground_state": {"method": "r²SCAN+U", "program": "dft", "energy_above_hull_meV_per_atom": 10}, "notes_on_the_results": {"notes": ["By their coarse meshes of k-points, the list's energies can be several meV off.", "The lowest calculated mixture of competing phases rests on the fitted energy of Fe, with which that metal's compounds are usually off by 0.1 eV for each of its atoms, and seldom by over 0.3. Alloys and other metal-rich compounds of Fe are left out in r²SCAN+U, and one of them might lower the mixture.", "Spins are opposed in 1/4 of the Fe–Fe pairs at 5.19 Å and in all at 5.95 Å. The spins form alternating (001) layers, 4.9 Å apart.", "This is the lowest state found from seven collinear starts. The list's distances and energies, per Fe, are from rougher runs with fewer k-points, on the structure relaxed from parallel spins. With the full k-points, and relaxed only where that promised a gain, this state lies 1.0 meV per Fe below parallel spins. Relaxing this order promised next to no gain, so its structure is the one to which the parallel start relaxed. The list leaves out further states, from 0.0 up.", "The electrons with a U may settle in several states, and this is the lowest that a search found in this cell."]}}